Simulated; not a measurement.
{"formula": "Cs2Ba2NpO6", "space_group": "C2/m", "property": "magnetic ordering temperature, exchange couplings and magnons", "method": {"name": "r²SCAN+U (U = 1 eV on Np) fit to collinear orders' energies, with a classical Monte Carlo", "program": "The DFT code and UppASD 6.0.2", "known_error": "Our tests had too few crystals with such spins to give its error."}, "notes": ["These values belong to the calculated collinear order, which may well not be the real one, and another order would have others.", "The couplings are from the energies of collinear orders, with the relaxed crystal held. 10 runs were made, in cells of up to 22 atoms. The k-meshes have 18 to 24 points.", "The Curie–Weiss temperature is much rougher than an ordering temperature, and can have the wrong sign where couplings compete.", "With the same couplings, quantum spins S would have mean-field and Curie–Weiss temperatures (S + 1)/S times as large as these classical ones.", "With a U the couplings and magnons may still be too strong. Classical spins order too low, which can hide that in the temperature.", "The remaining notes are on the crystal's structure and ground state.", "The ground state's moments on neptunium are the spins alone, without the orbital moments that spin–orbit coupling brings. The real moments on neptunium, and their order, may be quite different, or they may vanish.", "With spin–orbit coupling a gap in r²SCAN+U is usually too narrow, so it needn't be nearer the real one than the gap without.", "r²SCAN+U can choose the wrong magnetic order, or give one to a crystal that really has none."], "caution": "Some of these results are doubtful; see the notes after them.", "values": {"curie_temperature_K": null}, "structure": {"cell": {"a": 6.688, "b": 11.178, "c": 7.176, "beta": 106.14}, "sites": [["Cs", "4g", 0, 0.1684, 0], ["Ba", "4h", 0, 0.3377, 0.5], ["Np", "2c", 0, 0, 0.5], ["O", "4i", 0.2031, 0, 0.3262], ["O", "8j", 0.1811, 0.1374, 0.6601]], "relaxed_in": "r²SCAN+U (U = 1 eV on Np)", "starting_structure": "a calculated one from the Alexandria database"}, "ground_state": {"method": "r²SCAN+U", "program": "dft", "energy_above_hull_meV_per_atom": 28, "magnetic_order": "ferromagnetic", "kind_of_order_is_decided_in_this_method": false}, "notes_on_the_results": {"notes": ["Because of the f moments of Np, none of the figures below is given as a value.", "They are fitted to E = −Σ J e·e over pairs of unit vectors, so a positive J favours parallel spins. There are 5 couplings, out to 9.0 Å, which take in those of longer bonds. They have as many terms as there are energies, so nothing tests the fit. The spins are Np 1.0 μB, by the orders' net moments. Spin–orbit coupling is left out, and the functional describes the f moments of Np badly, so what follows may be far from the truth.", "The chief couplings in meV, each with the first atom's number of such neighbours: Np–Np +0.02 (4 at 6.51 Å), +0.01 (2 at 6.69 Å), 0.00 (2 at 7.18 Å), 0.00 (2 at 8.34 Å), 0.00 (4 at 8.98 Å).", "All of one atom's couplings add up to: Np +0.08 meV.", "Cooled in UppASD, the model ends in another collinear order, under 0.01 meV per spin below this order. That gain is 6.9% of the cooled state's energy. In that state the Np–Np pairs at 7.18 Å that are parallel in this order have a mean cosine of −1.00, and the Np–Np pairs at 8.34 Å that are parallel in this order have a mean cosine of −1.00.", "In a classical Monte Carlo (UppASD) the cooled state orders at 0.20 K, against 0.32 K in mean field. That state isn't the collinear order that was calculated. The Curie–Weiss temperature is +0.29 K for these classical spins.", "The remaining notes are on the crystal's structure and ground state.", "The magnetic order is undecided, since the lowest states are too close to rank with confidence."]}, "run_times": {"this_property": ["r²SCAN+U single point, 8 runs (22 atoms, spin-polarised): from 17 s (24 k-points) to 46 s (18 k-points) on 16 vCPUs (Intel Xeon), summing to 3.8 min.", "r²SCAN+U single point, 2 runs (22 atoms, 18 k-points, spin-polarised): 51 to 76 s each on 4 vCPUs (Intel Xeon).", "UppASD, classical Heisenberg Monte Carlo temperature scan with the model's ground state (1 spin and 7 couplings per cell, supercells of some thousands of spins): 21 s on 16 vCPUs (AMD EPYC).", "Together these used 74 vCPU-minutes."]}}